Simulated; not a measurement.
{"formula": "HfMo2", "space_group": "Fd-3m", "property": "relaxed structure and ground state", "method": {"name": "r²SCAN", "program": "VASP 6.6.1", "in_general": "The crystal is relaxed with density functional theory in VASP, a plane-wave PAW code, using r²SCAN, a meta-GGA functional, with spin. DFT starts from a learned potential's guess (PET-MAD or PET-OMat) where that lies near the starting structure, and from the starting structure too where the guess goes far. A few collinear magnetic orders are tried wherever a moment survives, and the relaxation keeps the starting symmetry unless such an order lowers it. All this is at 0 K, for perfectly ordered crystals, without zero-point energy, spin–orbit coupling, a Hubbard U or long-range dispersion forces. VASP gives the energies, forces and stresses, and our own optimiser moves the atoms and the cell, with the stress corrected for the finite cutoff.", "caveats": ["In tests, the formation energies of hafnium's oxides and nitrides differed by up to 0.07 eV per atom between programs that used the same functional."]}, "values": {"volume_Å3_per_atom": 17.88, "density_g_per_cm3": 11.47, "formation_energy_eV_per_atom": -0.172, "cohesive_energy_eV_per_atom": 6.06, "band_gap_eV": 0.0, "magnetic_order": "none"}, "structure": {"origin_choice": 2, "cell": {"a": 7.543}, "sites": [["Hf", "8a", 0.125, 0.125, 0.125], ["Mo", "16d", 0.5, 0.5, 0.5]], "relaxed_in": "r²SCAN", "starting_structure": "a measured one from the Crystallography Open Database", "before_relaxation": {"space_group": "Fd-3m", "origin_choice": 2, "cell": {"a": 7.545}, "sites": [["Hf", "8a", 0.125, 0.125, 0.125], ["Mo", "16d", 0.5, 0.5, 0.5]]}}, "measured": ["Measured at an unlisted temperature: a = 7.545 Å (Rapp, Journal of the Less-Common Metals 21, 27, 1970; COD 1522747). The relaxed volume is 0.1% smaller."], "notes_on_the_results": {"notes": ["Relaxed HfMo₂: space group Fd-3m, 6 atoms in the primitive cell, 17.88 Å³ per atom, 11.47 g/cm³", "Neighbours: Hf has 12 Mo at 3.13 Å and 4 Hf at 3.27 Å. Mo has 6 Mo at 2.67 Å and 6 Hf at 3.13 Å [icosahedron].", "Formation energy: −0.172 eV per atom, from hcp Hf (space group P6_3/mmc) and bcc Mo (space group Im-3m).", "Cohesive energy: 6.06 eV per atom, from free atoms. The elements' own are Hf 6.43, Mo 5.61. These all leave out spin–orbit coupling, which usually lowers a free atom's energy more than a bound one's, and so would probably lower the crystal's cohesive energy.", "Magnetism: no moments. No lower state came from starting with parallel spins.", "Band gap (r²SCAN): none, so it is a metal. The density of states at the Fermi level, averaged over about 0.1 eV, is 0.47 per eV per atom."]}, "run_times": {"this_calculation": ["VASP, r²SCAN single point, 4 runs (6 atoms): from 43 s (6×6×6 k-mesh, light settings) to 81 s (6×6×6 k-mesh, spin-polarised, light settings) on 4 vCPUs (AMD EPYC), summing to 4.1 min.", "The learned potential PET-OMat, finite-difference Hessian to precondition DFT's relaxation (6 atoms): 11 s on 4 vCPUs (AMD EPYC).", "VASP, r²SCAN relaxation (6 atoms, 6×6×6 k-mesh, 2 steps): 1.7 min on 4 vCPUs (AMD EPYC).", "VASP, r²SCAN single point with band energies (6 atoms, 432 k-points, bands at 45 k-points): 1.9 min on 4 vCPUs (AMD EPYC).", "Together these used 32 vCPU-minutes."]}}